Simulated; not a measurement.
{"formula": "V3Sb2S6", "space_group": "P6_3/mcm", "property": "electric field gradients and quadrupole couplings", "method": {"name": "r²SCAN", "program": "dft", "known_error": "In our tests on 74 crystals, none a known magnet or with a U, 83 quadrupole couplings lay typically 10% from the measured ones, but small ones can be far off, and in four salts with nearly degenerate d orbitals Fe's Mössbauer splittings were mostly 1.6 to 3 times too large."}, "notes": ["The gradients are for atoms at rest. Vzz is the tensor's principal value of largest size. A coupling is the size of eQVzz/h, for the isotope's tabulated quadrupole moment Q (Stone, IAEA, INDC(NDS)-0833, 2021). A site's number counts its element's sites in the structure's order.", "Spin–orbit coupling is left out, which can move the gradients at and beside Sb. In our tests it moved some heavy elements' by next to nothing, and Bi's in Bi₂Se₃ by over half.", "The remaining notes are on the crystal's structure and ground state.", "Without a U, r²SCAN can turn an insulating sulfide or selenide with moments into a metal, as r²SCAN did GaV₄S₈ in our tests, though most such metals had no gap in HSE06 either."], "caution": "Some of these results are doubtful; see the notes after them.", "structure": {"cell": {"a": 5.562, "c": 16.601}, "sites": [["Sb", "4d", "1/3", "2/3", 0], ["V", "6g", 0.3216, 0, 0.25], ["S", "4e", 0, 0, 0.1594], ["S", "8h", "1/3", "2/3", 0.1648]], "relaxed_in": "r²SCAN", "starting_structure": "a guess, made by putting other elements into a known structure and scaling its cell"}, "values": {"sites": {"Sb": {"Vzz_1e21_V_per_m2": 28.5, "asymmetry": 0.02, "Vzz_axis": "along c (towards a neighbouring S)", "isotope": "121Sb", "quadrupole_coupling_size_MHz": 374, "highest_NQR_line_MHz": 112}, "V": {"Vzz_1e21_V_per_m2": -4.16, "asymmetry": 0.49, "isotope": "51V", "quadrupole_coupling_size_MHz": 5.23, "highest_NQR_line_MHz": 1.09}, "S1": {"Vzz_1e21_V_per_m2": -4.23, "asymmetry": 0.01, "isotope": "33S", "quadrupole_coupling_size_MHz": 7.09, "highest_NQR_line_MHz": 3.55}, "S2": {"Vzz_1e21_V_per_m2": 3.6, "asymmetry": 0.09, "isotope": "33S", "quadrupole_coupling_size_MHz": 6.04, "highest_NQR_line_MHz": 3.03}}}, "ground_state": {"method": "r²SCAN", "program": "dft", "energy_above_hull_meV_per_atom": 72, "magnetic_order": "antiferromagnetic"}, "notes_on_the_results": {"notes": ["Among the atoms of Sb, Vzz lies along 2 different directions.", "By Löwdin's projections, Sb's p orbital along the axis of Vzz holds 0.73 electrons, and the two across it 1.04 each on average. These counts move charge from anions to cations, so they compare only between sites with like neighbours, and to about 0.03 electron. In our tests such counts followed large changes of a gradient, but not always those of about 10%.", "At V, S1 and S2, a coarser mesh of k-points may change the gradient by up to a quarter, or by 0.04 × 10²¹ V/m² where it is small.", "The gradients are those of the magnetic state, whose order, uneven filling of the orbitals or slight distortion can give a site a gradient or an asymmetry that the structure's symmetry forbids. Where it makes a site's atoms differ, the largest is given. Vzz runs from −4.16 to −3.57 at V. An NQR line leaves out the hyperfine field of that order, which would split it.", "The remaining notes are on the crystal's structure and ground state.", "DFT often gives a metal weak moments that the real one lacks, so this one's may not be real.", "In its magnetic order, a distortion shifts atoms by up to 0.03 Å, which is averaged out in the structure that is given."]}, "run_times": {"this_property": ["r²SCAN single point with electric field gradients, 2 runs (44 atoms, spin-polarised): 2.9 min (60 k-points) and 5.3 min (112 k-points) on 16 vCPUs (AMD EPYC).", "r²SCAN single point (44 atoms, 150 k-points, spin-polarised): 6.4 min on 16 vCPUs (AMD EPYC).", "Together these used 3.9 vCPU-hours."]}}